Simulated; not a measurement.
{"series": "SiClCH3* → CH3* + SiCl*, on the clean faces of conductors", "what_changes": "the face", "about": "These values are gathered from the members' own records, and the series may have further members that aren't given here. A pair of members is compared in the methods that have both. The methods disagree on it if two put it in opposite orders, each by more than any stated margin, and it's otherwise too close to tell if one is within that margin. Signs are counted likewise. A percentage is null where the mean size is within the margin. Agreement between methods doesn't show that they're right.", "quantities": [{"quantity": "the reaction's energy, in eV", "methods_and_checks": ["Plane-wave PAW DFT. rev-vdW-DF2 made the structures and vibrations, from starts that learned potentials proposed, and r²SCAN+rVV10, optB88-vdW and RPBE are single points on those structures. optB88-vdW is close kin to rev-vdW-DF2, so their agreement shows little, and RPBE has no dispersion, so it binds large fragments too weakly. A star marks what is adsorbed. Each fragment is alone in its cell on a clean face, where a film that grows is crowded and rough. Energies are electronic, with no zero-point energy unless they say so. Against 9 binding energies of H, O and small molecules on Ru, Rh and Ir, derived from measurements, the mean absolute error was 0.33 eV (29% of the mean size) in rev-vdW-DF2, 0.49 (43%) in r²SCAN+rVV10, 0.33 (29%) in optB88-vdW and 0.29 (25%) in RPBE. In rev-vdW-DF2, all of them were too strong. RPBE's error is mostly that of NH₃ and two alkanes, which it binds too weakly or not at all. In rev-vdW-DF2, 7 differences between them of over 0.2 eV (0.61 on average) were 25% off, and 100% had the right sign. So rev-vdW-DF2 missed our pass mark (0.2 eV and 25%, with differences under 50% off and 85% right in sign). Trends between faces are barely tested. No measured case had a halogen, a precursor or a large ligand, or was on Mo or a compound."], "members": [{"member": "C49-TiSi₂(021)", "rev-vdW-DF2": -0.44, "r²SCAN+rVV10": -0.48, "optB88-vdW": -0.32, "RPBE": -0.31}, {"member": "C54-TiSi₂(111)", "rev-vdW-DF2": 0.4, "r²SCAN+rVV10": 0.47, "optB88-vdW": 0.52, "RPBE": 0.53}, {"member": "C54-TiSi₂(131)", "rev-vdW-DF2": 0.14, "r²SCAN+rVV10": -0.02, "optB88-vdW": 0.17, "RPBE": 0.1}, {"member": "Co(0001)", "rev-vdW-DF2": 0.1, "r²SCAN+rVV10": 0.26, "optB88-vdW": 0.19, "RPBE": 0.28}, {"member": "CoSi(100)", "rev-vdW-DF2": 0.31, "r²SCAN+rVV10": 0.37, "optB88-vdW": 0.31, "RPBE": 0.41}, {"member": "CoSi₂(110)", "rev-vdW-DF2": -0.17, "r²SCAN+rVV10": -0.33, "optB88-vdW": -0.04, "RPBE": -0.22}, {"member": "CoSi₂(111)", "rev-vdW-DF2": 0.16, "r²SCAN+rVV10": -0.07, "optB88-vdW": 0.28, "RPBE": 0.02}, {"member": "CsCl-type RuSi(110)", "rev-vdW-DF2": 0.74, "r²SCAN+rVV10": 0.77, "optB88-vdW": 0.8, "RPBE": 0.79}, {"member": "Cu(111)", "rev-vdW-DF2": 0.83, "r²SCAN+rVV10": 0.69, "optB88-vdW": 0.91, "RPBE": 0.97}, {"member": "HfSi(210)", "rev-vdW-DF2": 0.76, "r²SCAN+rVV10": 0.89, "optB88-vdW": 0.81, "RPBE": 1.06}, {"member": "Ir(111)", "rev-vdW-DF2": 0.0, "r²SCAN+rVV10": -0.03, "optB88-vdW": 0.01, "RPBE": -0.04}, {"member": "IrSi(011)", "rev-vdW-DF2": 0.14, "r²SCAN+rVV10": 0.14, "optB88-vdW": 0.16, "RPBE": -0.07}, {"member": "MnP-type RhSi(011)", "rev-vdW-DF2": 0.12, "r²SCAN+rVV10": 0.14, "optB88-vdW": 0.11, "RPBE": -0.14}, {"member": "Mo(110)", "rev-vdW-DF2": -0.83, "r²SCAN+rVV10": -0.91, "optB88-vdW": -0.76, "RPBE": -0.72}, {"member": "Mo₃Si(110)", "rev-vdW-DF2": 0.26, "r²SCAN+rVV10": 0.24, "optB88-vdW": 0.29, "RPBE": 0.11}, {"member": "Mo₅Si₃(110)", "rev-vdW-DF2": 0.3, "r²SCAN+rVV10": 0.29, "optB88-vdW": 0.37, "RPBE": 0.41}, {"member": "NbSi₂(10-12)", "rev-vdW-DF2": -0.55, "r²SCAN+rVV10": -0.57, "optB88-vdW": -0.42, "RPBE": -0.35}, {"member": "Ni(111)", "rev-vdW-DF2": 0.1, "r²SCAN+rVV10": 0.15, "optB88-vdW": 0.2, "RPBE": 0.28}, {"member": "NiSi(010)", "rev-vdW-DF2": -0.26, "r²SCAN+rVV10": -0.24, "optB88-vdW": -0.21, "RPBE": -0.3}, {"member": "NiSi(111)", "rev-vdW-DF2": -0.75, "r²SCAN+rVV10": -0.96, "optB88-vdW": -0.64, "RPBE": -0.69}, {"member": "NiSi₂(111)", "rev-vdW-DF2": -0.17, "r²SCAN+rVV10": -0.23, "optB88-vdW": -0.16, "RPBE": -0.15}, {"member": "PtSi(011)", "rev-vdW-DF2": -0.5, "r²SCAN+rVV10": -0.62, "optB88-vdW": -0.45, "RPBE": -0.54}, {"member": "Ru(0001)", "rev-vdW-DF2": -0.11, "r²SCAN+rVV10": -0.15, "optB88-vdW": 0.01, "RPBE": 0.03}, {"member": "TaSi₂(10-12)", "rev-vdW-DF2": -0.35, "r²SCAN+rVV10": -0.43, "optB88-vdW": -0.2, "RPBE": -0.14}, {"member": "TiSi(210)", "rev-vdW-DF2": 0.66, "r²SCAN+rVV10": 0.81, "optB88-vdW": 0.72, "RPBE": 0.96}, {"member": "Ti₅Si₃(0001)", "note": "SiClCH3* has no spin in r²SCAN+rVV10, which would make the slab a stronger magnet. Its energy includes rev-vdW-DF2's change with spin less the clean slab's, of -0.01 eV. SiClCH3* had the program's warning on its electronic state: unconfirmed state. CH3* has no spin in r²SCAN+rVV10, which would make the slab a stronger magnet. Its energy includes rev-vdW-DF2's change with spin less the clean slab's, of -0.03 eV. CH3* had the program's warning on its electronic state: unconfirmed state. SiCl* has no spin in r²SCAN+rVV10, which would make the slab a stronger magnet. Its energy includes rev-vdW-DF2's change with spin less the clean slab's, of -0.01 eV. SiCl* had the program's warning on its electronic state: unconfirmed state.", "rev-vdW-DF2": -0.21, "r²SCAN+rVV10": -0.16, "optB88-vdW": -0.15, "RPBE": 0.03}, {"member": "ZrSi₂(021)", "rev-vdW-DF2": -0.55, "r²SCAN+rVV10": -0.6, "optB88-vdW": -0.45, "RPBE": -0.49}, {"member": "hexagonal MoSi₂(10-11)", "rev-vdW-DF2": -0.16, "r²SCAN+rVV10": -0.24, "optB88-vdW": -0.04, "RPBE": -0.21}, {"member": "tetragonal MoSi₂(110)", "rev-vdW-DF2": 0.54, "r²SCAN+rVV10": 0.58, "optB88-vdW": 0.56, "RPBE": 0.55}, {"member": "tetragonal MoSi₂(112)", "note": "SiCl* moves distant atoms of the slab by up to 0.44 Å, so its energy may include a change of the face itself.", "rev-vdW-DF2": -0.11, "r²SCAN+rVV10": -0.16, "optB88-vdW": -0.02, "RPBE": -0.21}, {"member": "tetragonal WSi₂(112)", "rev-vdW-DF2": -0.12, "r²SCAN+rVV10": -0.15, "optB88-vdW": -0.11, "RPBE": -0.23}, {"member": "δ-Ni₂Si(100)", "rev-vdW-DF2": 0.46, "r²SCAN+rVV10": 0.6, "optB88-vdW": 0.44, "RPBE": 0.26}]}, {"quantity": "the barrier, as the rise from the reactants to the highest of them, the top and the products, in eV"}]}